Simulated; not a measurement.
{"formula": "Mg2InSn3", "space_group": "Cmmm", "property": "orbital make-up of the electronic states", "method": {"name": "r²SCAN, with Löwdin's projections of the states", "program": "our DFT code", "known_error": "In our tests on 61 crystals, our DFT code and VASP agreed within 0.05 eV on a centre and 1 point on a share nine times in ten, but another choice of orbitals often changes a share by 10 to 60% of itself, and typically moves a centre by 0.1 eV, or by 0.3 for an early metal's d and 0.7 for a metal's p."}, "notes": ["Our DFT code projects the states on free atoms' orbitals, made orthogonal by Löwdin's method, and our own script averages over energy, so counts and shares are approximate.", "A shell's centre is the mean energy of the middle 80% of its filled states, over all its element's atoms, and its marks are the means around their 10% and 90% points. Its count includes its share of the bonds, so a formally empty shell has one too.", "Energies are from the Fermi level, and states are counted down to −17 eV. A shell may have gaps between its marks, so its centre is a mean and needn't be a level. Weight in a distant band can pull a mark far out, and the centre too.", "Densities of states are of both spins, and are converged to about 5%, except beside narrow peaks and in dips. Those at the Fermi level are averaged over about 0.1 eV, so beside a steep edge they take in its tail.", "The rest of the states lies in shells that aren't named, such as most elements' outer s, or in no orbital, as between the atoms. Most metals' empty p shells aren't projected on, so their neighbours' counts and shares take in part of that weight.", "These states are calculated without spin–orbit coupling, which would split In 5p and Sn 5p.", "The remaining notes are on the crystal's structure and ground state.", "r²SCAN puts grey tin, the reference for Sn, about 0.1 eV per atom too far below white tin, the metal (against the real difference in Mehl et al., arXiv:2010.07168). So a metal's formation energy can be about 0.1 eV too high for each Sn atom, as our fit to measured intermetallics also finds, with a wide scatter. That changes its energy above the hull only where elemental Sn is a competing phase."], "structure": {"cell": {"a": 4.445, "b": 15.258, "c": 4.359}, "sites": [["Mg", "4i", 0, 0.3342, 0], ["In", "2a", 0, 0, 0], ["Sn", "2c", 0.5, 0, 0.5], ["Sn", "4j", 0, 0.1744, 0.5]], "relaxed_in": "r²SCAN", "starting_structure": "a calculated one from the Alexandria database"}, "values": {"filled_shells": {"In 5s": {"electrons_per_atom": 1.4, "centre_eV": -4.92, "lower_mark_eV": -9.2, "upper_mark_eV": -1.0}, "In 5p": {"electrons_per_atom": 2.0, "centre_eV": -4.08, "lower_mark_eV": -9.0, "upper_mark_eV": -0.7}, "Sn 5s": {"electrons_per_atom": 1.7, "centre_eV": -6.93, "lower_mark_eV": -9.7, "upper_mark_eV": -2.1}, "Sn 5p": {"electrons_per_atom": 2.9, "centre_eV": -3.03, "lower_mark_eV": -7.2, "upper_mark_eV": -0.6}}, "states_at_the_fermi_level_per_eV_per_atom": 0.42, "mean_states_per_eV_per_atom_in_ranges_from_the_fermi_level": {"−1.5 to 0 eV": 0.41, "−0.3 to 0 eV": 0.42, "0 to 0.3 eV": 0.4, "0 to 1.5 eV": 0.45}, "shares_at_the_fermi_level_percent": {"Sn 5p": 55, "In 5p": 12, "Sn 5s": 9, "In 5s": 5, "the rest": 19}, "states_at_the_fermi_level_per_eV_per_atom_of_its_element": {"In 5s": 0.13, "In 5p": 0.29, "Sn 5s": 0.076, "Sn 5p": 0.46}}, "ground_state": {"method": "r²SCAN", "program": "our DFT code", "energy_above_hull_meV_per_atom": 129, "magnetic_order": "none"}, "notes_on_the_results": {"notes": ["Within 1.5 eV of the Fermi level the density of states, per eV and atom and averaged over about 0.1 eV, is highest (0.50) at +1.35 eV. Within 1.5 eV of the Fermi level it is lowest (0.38) at −0.80 eV."]}, "run_times": {"this_property": ["Our DFT code, r²SCAN single point with density of states (6 atoms, 8×8×8 k-mesh, 15×15×15 k-mesh for the density of states): 32 s on 16 vCPUs (Intel Xeon)."]}}